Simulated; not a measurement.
{"formula": "CoFeP4O12", "space_group": "C2/c", "property": "effective masses", "method": {"name": "r²SCAN+U without spin–orbit coupling or phonons, as the bare bands' conductivity masses, averaged over each edge's carriers at 300 K", "program": "The DFT code and BoltzTraP2 26.3.1"}, "notes": ["A carrier's mass is the harmonic mean over directions.", "The distance to the next band is the least at one k-point, among the states within 0.1 eV of the edge.", "The moments are held in their order, which a real crystal may have lost at 300 K. Another order, even of nearly the same energy, can halve or double a heavy mass.", "Values are capped at 50 mₑ. A heavier mass is only rough, and the interpolation's noise can make it far too light.", "These masses can depend strongly on the U, and with the same U two codes differed by a quarter in one of our tests. Real carriers in such a crystal may hop as small polarons, which are left out.", "The remaining notes are on the crystal's structure and ground state.", "In our tests on oxides, the gap in r²SCAN with a U missed measured ones by 0.5 eV on average, and was about as often too wide as too narrow.", "r²SCAN+U can choose the wrong magnetic order, or give one to a crystal that really has none."], "caution": "Some of these results are doubtful; see the notes after them.", "values": {"electron_mass_mₑ": "over 50", "electron_masses_by_direction_mₑ": {"along [101]": "over 50", "along b": "over 50", "at 10° from [10−1]": "over 50"}, "electron_density_of_states_mass_mₑ": 21, "effective_density_of_conduction_states_at_300_K_per_cm3": 2.5e+21, "distance_to_the_next_conduction_band_of_its_spin_eV": 0.0, "hole_mass_mₑ": "over 50", "hole_masses_by_direction_mₑ": {"along [101]": "over 50", "along b": "over 50", "at 10° from [10−1]": "over 50"}, "hole_density_of_states_mass_mₑ": 24, "effective_density_of_valence_states_at_300_K_per_cm3": 2.9e+21, "distance_to_the_next_valence_band_of_its_spin_eV": 0.0}, "structure": {"cell": {"a": 11.861, "b": 8.359, "c": 9.96, "beta": 118.56}, "sites": [["Co", "4c", 0.25, 0.25, 0], ["Fe", "4e", 0, 0.5524, 0.25], ["P", "8f", 0.01, 0.2348, 0.4773], ["P", "8f", 0.195, 0.0065, 0.6968], ["O", "8f", 0.0344, 0.3757, 0.4069], ["O", "8f", 0.0482, 0.2561, 0.918], ["O", "8f", 0.0756, 0.1093, 0.1538], ["O", "8f", 0.142, 0.1399, 0.5658], ["O", "8f", 0.2044, 0.4168, 0.824], ["O", "8f", 0.2322, 0.0761, 0.8479]], "relaxed_in": "r²SCAN+U (U = 2.3 eV on Co and 2.5 eV on Fe)", "starting_structure": "a guess, made by putting other elements into another crystal's structure, and relaxing or resizing it with learned potentials"}, "ground_state": {"method": "r²SCAN+U", "program": "dft", "energy_above_hull_meV_per_atom": 0, "magnetic_order": "antiferromagnetic"}, "notes_on_the_results": {"notes": ["Electrons: 81 mₑ along [101], 1800 along b and 3300 at 10° from [10−1], with a harmonic mean of 230. Their density-of-states mass, with all bands and valleys, is 21.4 mₑ. At the edge's own wavevector, the next band of its spin lies 0.03 eV higher. Among the states within 0.1 eV of the edge, that vertical distance falls to zero.", "Holes: 150 mₑ along [101], 260 along b and 2500 at 10° from [10−1], with a harmonic mean of 280. Their density-of-states mass, with all bands and valleys, is 23.9 mₑ. At the edge's own wavevector, the next band of its spin lies 0.03 eV lower. Among the states within 0.1 eV of the edge, that vertical distance falls to zero.", "The magnetic cell is twice as large as the crystal's primitive cell. That folds the bands, so the next band can be the same one, brought from another wavevector.", "The interpolation failed our checks on a uniform k-mesh of 72 points, so these masses are from one of 180, with any finer points near the band edges."], "on_the_method": {"known_error": "We have no test on magnets or on bands as narrow as its electrons' and holes', whose masses depend strongly on the functional and the U, and whose real carriers often hop as small polarons."}}, "run_times": {"this_property": ["r²SCAN+U single point with band energies, 10 runs (72 atoms, 60 k-points, spin-polarised): from 60 s (bands at 1 k-point) to 10 min (bands at 320 k-points) on 16 vCPUs (AMD EPYC), summing to 46 min.", "BoltzTraP2, band interpolation and Boltzmann transport, 2 runs (72 atoms, 8 bands): 2 s (26 irreducible k-points) and 3 s (56 irreducible k-points) on 4 vCPUs.", "Together these used 12 vCPU-hours."]}}